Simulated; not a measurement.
{"formula": "Ge2ON2", "space_group": "Cmc2_1", "property": "electronic permittivity and Born charges", "method": {"name": "HSE06 perturbation theory, with the ions held, on the structure from r²SCAN", "program": "our DFT code", "known_error": "In our tests of HSE06 on 19 crystals without moments, the electronic permittivity was typically 2% from the measured one, and at worst 35% too low."}, "notes": ["The indices and the reflectance, at normal incidence, hold well below the gap and above the vibrations, and the polarisability is by Clausius and Mossotti's relation. A single permittivity is a mean over directions, and the single index and the reflectance follow from the mean electronic permittivity. The principal indices are listed lowest first, and the birefringence is their spread.", "Tensors have x along a and y in the plane of a and b, and a Born tensor is that of the atom at its site's listed position, with a row for each direction of the field.", "The structure's stability wasn't tested in HSE06.", "The remaining notes are on the crystal's structure and ground state.", "The gap in r²SCAN is typically 20 to 30% too narrow, by our tests."], "caution": "The crystal's structure or ground state is in some doubt; see the notes after the results.", "values": {"electronic_permittivity": 3.66, "refractive_index": 1.91, "principal_refractive_indices": [1.853, 1.921, 1.965], "birefringence": 0.112, "reflectance_below_the_gap": 0.098, "electronic_polarisability_Å3_per_formula_unit": 7.74, "electronic_permittivity_tensor": [[3.43, 0, 0], [0, 3.69, 0], [0, 0, 3.86]], "born_charges_e": [{"site": "Ge", "mean": 3.36, "tensor": [[3.36, -0.2, -0.18], [0.47, 3.29, 0.03], [0.21, -0.02, 3.43]]}, {"site": "O", "mean": -2.01, "tensor": [[-3.5, 0, 0], [0, -1.26, -0.02], [0, 0.02, -1.27]]}, {"site": "N", "mean": -2.36, "tensor": [[-1.61, -0.52, 0.36], [-0.6, -2.66, -0.09], [0.26, -0.16, -2.8]]}]}, "measured": ["Measured on Ge2N2O (phase not stated): refractive index 1.8 (film, GeO2 layer nitrided by long ammonia anneal)."], "structure": {"cell": {"a": 9.33, "b": 5.775, "c": 5.124}, "sites": [["Ge", "8b", 0.1751, 0.1542, 0], ["O", "4a", 0, 0.2404, 0.0817], ["N", "8b", 0.2083, 0.1283, 0.6508]], "relaxed_in": "r²SCAN", "starting_structure": "a measured one from the Crystallography Open Database"}, "ground_state": {"method": "r²SCAN", "program": "our DFT code", "energy_above_hull_meV_per_atom": 4, "magnetic_order": "none"}, "notes_on_the_results": {"notes": ["The remaining notes are on the crystal's structure and ground state.", "Only estimates put some other structures of this formula higher, so one may still be lower. They rest partly on a stored DFT result in VASP's r²SCAN, shifted by a fit to the scale of our DFT code's r²SCAN, and partly on structures that a learned potential relaxed, and DFT didn't."]}, "run_times": {"this_property": ["Our DFT code, HSE06 single point (10 atoms, 3×3×3 k-mesh): 8 s on 16 vCPUs (AMD EPYC).", "Our DFT code, HSE06 DFPT permittivity and Born charges with their ground state (10 atoms, 3×3×3 k-mesh, 4×4×4 k-mesh for the field's response in a reduced basis, 3×3×3 k-mesh for the exact exchange in that response): 11 min on 16 vCPUs (AMD EPYC).", "Together these used 3.0 vCPU-hours."]}}